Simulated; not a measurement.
{"formula": "TiMnPd2", "space_group": "I4/mmm", "property": "magnetic ground state among collinear orders", "method": {"name": "r²SCAN", "program": "dft", "known_error": "On metals of V to Ni other than oxides and halides in our tests, it told rightly whether a magnet has a net moment or is an antiferromagnet in 82 of 96, made strong magnets' net moments 14% too large on average, and gave moments to 13 of 22 that have no magnetic order. Its competing phases and elements may have used any of our builds. Put on one zero, their energies agreed within 0.13 meV per atom in nine of ten, but about one magnetic run in fifty ended in another state."}, "notes": ["The moments are spins alone, and a site's is that within a sphere whose radius is about 0.4 of its atom's shortest bond.", "Plain r²SCAN's moments in the antiferromagnetic metals that we tested were about right where the measured ones are large, but 1 to 2 μB too high where those are about 2 μB or less. Plain r²SCAN also gives moments, small or large, to many metals that have no magnetic order."], "caution": "Some of these results are doubtful; see the notes after them.", "structure": {"cell": {"a": 4.001, "c": 7.507}, "sites": [["Ti", "2a", 0, 0, 0], ["Mn", "2b", 0, 0, 0.5], ["Pd", "4d", 0, 0.5, 0.25]], "relaxed_in": "r²SCAN", "starting_structure": "a calculated one from the Alexandria database"}, "values": {"magnetic_order": "antiferromagnetic", "kind_of_order_is_decided_in_this_method": true, "net_moment_μB_per_formula_unit": 0.0, "site_moments_μB": {"Ti": [0.57, -0.57], "Mn": [4.03, -4.03]}, "list_of_orders": [{"order": "the ground state's order (spins opposed in none of the Mn–Mn pairs at 3.98 Å and all at 4.71 Å)", "energy_meV_per_magnetic_atom": -54}, {"order": "parallel spins on Mn with Ti opposed", "energy_meV_per_magnetic_atom": 0}, {"order": "spins opposed in half of the Mn–Mn pairs at 3.98 Å and 3/4 at 4.71 Å", "energy_meV_per_magnetic_atom": 16.6}, {"order": "spins opposed in all of the Mn–Mn pairs at 3.98 Å and half at 4.71 Å", "energy_meV_per_magnetic_atom": 52}]}, "ground_state": {"method": "r²SCAN", "program": "dft", "energy_above_hull_meV_per_atom": 18}, "notes_on_the_results": {"notes": ["By their coarse meshes of k-points, the list's energies can be several meV off.", "Spins are parallel out to 4.00 Å, and opposed in all of the Mn–Mn pairs at 4.70 Å and in none at 5.66 Å. The spins form alternating (001) layers, 3.8 Å apart.", "This is the lowest state found from six collinear starts. The list's distances and energies, per Mn, are from rougher runs with fewer k-points, on the structure relaxed from parallel spins. With the two compared states relaxed and with the full k-points, this state lies 55 meV per Mn below the state whose large Mn spins are parallel. The list leaves out further states, from +102 up."]}}